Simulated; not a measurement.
{"formula": "Ca3SbBO3", "space_group": "P6_3/mmc", "property": "point defect", "of": {"defect": "O on Sb's site"}, "method": {"name": "DD-RSH-CAM supercell at one k-point, with the atoms held where r²SCAN left them after a search in PBEsol, and corrected for its size", "program": "Our DFT code for the hybrid's energies, with VASP 6.6.1 for the search and the defect's orbitals, our DFT code for the band gap and the permittivities, and pydefect 0.10.1 for the correction", "known_error": "This sort of defect wasn't checked systematically, but donors' levels deeper than 0.1 eV were 0.4 eV from measured ones on average, and anion vacancies' 0.2 eV. Those checks against measurement, and any on this hybrid's levels in the notes, took its energies from VASP, and weren't repeated with our DFT code's, which are used here."}, "notes": ["Charges from +1 to −3 were calculated, in a supercell of 64 atoms whose images lie 10.3 Å apart. There, at one mean-value k-point, away from Γ, VASP relaxed 20 defect structures with PBEsol, and then, with r²SCAN, the best at each charge that the defect held. A relaxation stops, often at its first step in the second functional, once it is predicted to gain under 4 meV more in the first or 8 meV in the second, and that gain is counted. One that runs out of steps may have up to 50 meV left. The size correction (after Kumagai and Oba) uses a static permittivity of 10.0 to 13.8 by axis.", "Only the nearest neighbours are listed, so longer bonds may be left out.", "In our tests on nine oxides of Zn, Cd or main-group metals, DD-RSH-CAM's gap was always wider than the measured one, by 0.7 eV on average. So this gap may be too wide, and levels may lie nearer one edge or both than is given.", "The remaining notes are on the crystal's structure and ground state.", "The gap in r²SCAN is typically 20 to 30% too narrow, by our tests.", "With spin–orbit coupling a gap in r²SCAN is usually too narrow, so it needn't be nearer the real one than the gap without."], "caution": "Some of these results are doubtful; see the notes after them.", "structure": {"cell": {"a": 5.132, "c": 12.781}, "sites": [["Ca", "2b", 0, 0, 0.25], ["Ca", "4f", "1/3", "2/3", 0.6135], ["Sb", "2a", 0, 0, 0], ["B", "2c", "1/3", "2/3", 0.25], ["O", "6h", 0.4879, 0.9758, 0.25]], "relaxed_in": "r²SCAN", "starting_structure": "a calculated one, made by putting other elements into a structure from the Materials Project or the Crystallography Open Database and relaxing it with the learned potential PET-OMat"}, "values": {"host_band_gap_eV": 3.44, "stable_charges": [1, 0, -1], "further_charges_may_be_stable": true, "transition_levels": [{"charges": "+1/0", "above_valence_band_eV": 1.68, "below_conduction_band_eV": 1.77}, {"charges": "0/-1", "above_valence_band_eV": 2.48, "below_conduction_band_eV": 0.96}]}, "ground_state": {"method": "r²SCAN", "program": "our DFT code", "energy_above_hull_meV_per_atom": 0, "magnetic_order": "none"}, "notes_on_the_results": {"notes": ["VASP then ran DD-RSH-CAM on five of the defect's structures and on the perfect cell, with the atoms held. Those are the states that were stable in r²SCAN or might become so, and the hybrid hasn't tested any other charge. The valence-band top is the perfect cell's highest level, moved by r²SCAN's step from its k-point to the true top, and the gap of 3.4 eV is DD-RSH-CAM's by our DFT code. These values leave out spin–orbit coupling, which narrows the ground state's gap by 0.16 eV. DD-RSH-CAM's share of exact exchange falls from 100% at short range to 20% at long range, which is the inverse of the crystal's electronic permittivity, and is half way between at 0.4 Å. Our DFT code then ran each of VASP's DD-RSH-CAM supercells again, with its own PAW files, starting from VASP's spins, and sought no other spin. The hybrid's energies and forces, the potentials for its size corrections and the perfect cell's levels are all our DFT code's. VASP's runs give only the shapes and heights of the defect's orbitals, which decide whether a state counts, and the atoms' shares of the spin.", "A charge of −2 isn't counted, since its last carriers may belong to the host, and stay near the defect only in so small a cell. But it may be a real state of the defect.", "As the Fermi level rises through the gap, the defect's charge seems to go from +1 to 0, then −1, then −2. (+1/0) lies 1.68 eV above the valence-band top and 1.77 eV below the conduction-band bottom. (0/−1) lies 2.48 eV above the valence-band top and 0.96 eV below the conduction-band bottom. (−1/−2) isn't settled, and came out 3.44 eV above the valence-band top and 0.00 eV below the conduction-band bottom.", "Counting from the valence-band top, the study from r²SCAN's energies, in HSE06's gap of 2.9 eV, has (+1/0) at 1.39 eV; (0/−1) at 2.22 eV. That puts (+1/0) 1.51 eV and (0/−1) 0.68 eV below HSE06's conduction-band bottom.", "At a charge of +1, it has 4 Ca at 2.47 to 2.51 Å, where Sb had 8 Ca at 3.20 to 3.30 Å (of which 4 Ca are now 4.09 to 4.44 Å away), and lies 1.3 Å off the site. At a charge of 0, with one unpaired electron and 37% of the atoms' spin on one O, it has 4 Ca at 2.37 to 2.47 Å, where Sb had 8 Ca at 3.20 to 3.30 Å (of which 4 Ca are now 4.31 to 4.60 Å away), and lies 1.6 Å off the site. At a charge of −1, it has 4 Ca at 2.29 to 2.40 Å, where Sb had 8 Ca at 3.20 to 3.30 Å (of which 4 Ca are now 4.48 to 4.71 Å away), and lies 1.8 Å off the site. At a charge of −2, with one unpaired electron and 49% of the atoms' spin on five Ca, it has 4 Ca at 2.26 to 2.33 Å and 1 B at 2.76 Å, where Sb had 8 Ca at 3.20 to 3.30 Å (of which 4 Ca are now 4.45 to 4.64 Å away), and lies 1.8 Å off the site.", "That near the conduction-band bottom, and at so high a charge, (−1/−2) may not lie in the gap at all, given the error of the correction for the cell's size."]}, "run_times": {"this_property": ["Our DFT code, r²SCAN DFPT permittivity and Born charges with their ground state (16 atoms, 81 k-points, further k-points of its own for the field's response): 25 s on 16 vCPUs (AMD EPYC).", "Our DFT code, RPA@r²SCAN dielectric matrix at one q-point with its ground state (16 atoms, 4 k-points, 1,216 empty bands, 150 eV screening cutoff): 32 s on 16 vCPUs (Intel Xeon).", "Our DFT code, DD-RSH-CAM single point (16 atoms, 50 k-points): 65 s on 16 vCPUs (Intel Xeon).", "Our DFT code, DD-RSH-CAM's screened stand-in single point with band energies (16 atoms, 50 k-points, bands at 1 k-point): 71 s on 16 vCPUs (Intel Xeon).", "Our DFT code, r²SCAN single point (16 atoms, 50 k-points): 10 s on 4 vCPUs (Intel Xeon).", "Our DFT code, HSE06 single point with band energies (16 atoms, 50 k-points, bands at 1 k-point): 49 s on 16 vCPUs (Intel Xeon).", "Our DFT code, r²SCAN single point with band energies (16 atoms, 108 k-points, bands at 4 k-points): 16 s on 4 vCPUs (Intel Xeon).", "Our DFT code, r²SCAN DFPT Γ-point phonons, permittivity and Born charges with their ground state (16 atoms, 81 k-points, further k-points of its own for the field's response): 46 s on 16 vCPUs (AMD EPYC).", "pydefect, finite-size charge corrections, 28 runs: 2 to 4 s each on 4 vCPUs, summing to 70 s.", "Our DFT code, DD-RSH-CAM single point of a supercell, 6 runs (64 atoms, 1 k-point): from 7.8 min to 27 min (spin-polarised) on 4 vCPUs (Intel Xeon), summing to 91 min.", "Its runs, timed or not, include those on the perfect crystal, and the semilocal search for the defect's structures."]}}